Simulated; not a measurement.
{"formula": "ZnTe0.378S0.622", "space_group": "F-43m", "property": "random alloy", "of": {"alloy": "ZnTe1-xSx", "x": 0.622}, "method": {"name": "r²SCAN+rVV10 on a special quasirandom cell of 90 atoms, at 0 K and without the entropy of mixing; the gap is HSE06's without spin–orbit coupling, self-consistent on one k-point, plus what a dense mesh adds in the end members, and with degenerate band edges averaged", "program": "The DFT code, and icet 4.0 for the arrangement", "known_error": "In our tests on 14 alloys of tetrahedral semiconductors, the gap (with spin–orbit coupling, where that was calculated) was on average 0.2 eV narrower than the measured one (mostly at low temperature)."}, "notes": ["The distances are means over each shared site's 4 nearest atoms.", "The formation energy is relative to hcp Zn, trigonal Te and orthorhombic S₈.", "Our list of phases has no other structure of this formula, so none was compared."], "caution": "Some of these results are doubtful; see the notes after them.", "structure": {"cell": {"a": 5.635}, "sites": [["Zn", "4a", 0, 0, 0], [{"Te": 0.378, "S": 0.622}, "4c", 0.25, 0.25, 0.25]], "relaxed_in": "r²SCAN+rVV10", "starting_structure": "one between the relaxed ZnTe and ZnS, both begun in the structure of ZnTe, which is a measured one from the Crystallography Open Database"}, "values": {"band_gap_eV": 2.17, "band_gap_with_spin_orbit_eV": null, "gap_type": null, "bowing_at_this_x_eV": null, "end_members_gaps_in_this_structure_eV": {"ZnTe": 2.32, "ZnS": 3.43}, "mixing_energy_meV_per_atom": 50.9, "interaction_parameter_eV_per_shared_site": 0.433, "formation_energy_eV_per_atom": -0.756, "density_g_per_cm3": 4.96, "volume_Å3_per_atom": 22.36, "volume_above_vegards_law_percent": -0.2, "mean_nearest_neighbour_distances_Å": {"Zn–Te": 2.59, "Zn–S": 2.36}}, "ground_state": {"method": "r²SCAN+rVV10", "program": "dft", "energy_above_hull_meV_per_atom": 51}, "notes_on_the_results": {"notes": ["The valence top has only 44% of its weight at Γ, unlike an end member's, so the gap counts as neither direct nor indirect. It may be narrower in a larger cell.", "The gap with spin–orbit coupling has no value, since the valence top's levels lie 0.29 eV apart in this cell, and the coupling moves them differently. Taken as it stands, the coupling's change of −0.16 eV would give 2.01 eV.", "The bowing has no value, since a band edge is unlike the end members'. Taken as they stand, the gaps would give 3.58 eV.", "The structure is the supercell's average, in ZnTe's symmetry, and the atoms lie up to 0.36 Å from its sites. A learned potential took the relaxation's first steps, and DFT finished it."]}, "run_times": {"this_property": ["r²SCAN+rVV10 single point, 7 runs (2 atoms): from 2 s (5×5×5 k-mesh) to 12 s (360 k-points) on 4 vCPUs, summing to 42 s.", "r²SCAN+rVV10 relaxation, 2 runs (2 atoms, 6×6×6 k-mesh, 4 steps): 6 to 7 s each on 4 vCPUs (Intel Xeon).", "r²SCAN+rVV10 relaxation (90 atoms, 2×2×2 k-mesh, 4 steps): 18 min on 16 vCPUs (Intel Xeon).", "r²SCAN+rVV10 single point with band energies, 6 runs (2 atoms): from 2 s (6×6×6 k-mesh, bands at 2 k-points) to 7 s (6×6×6 k-mesh, bands at 45 k-points) on 4 vCPUs, summing to 25 s.", "r²SCAN+rVV10 single point with band energies (90 atoms, 1 k-point, bands at 5 k-points): 4.0 min on 16 vCPUs (AMD EPYC).", "r²SCAN+rVV10+SOC single point with band energies, 4 runs (2 atoms): from 5 s (5×5×5 k-mesh, bands at 8 k-points) to 10 s (5×5×5 k-mesh, with a search for the band edges) on 4 vCPUs, summing to 30 s.", "r²SCAN+rVV10+SOC single point with band energies (90 atoms, 1 k-point, bands at 1 k-point): 52 min on 16 vCPUs (AMD EPYC).", "The learned potential PET-MAD, first guess at the structure, which DFT may not use (2 atoms): 8 s on 4 vCPUs (AMD EPYC).", "The learned potential PET-MAD, relaxations of the shaken end members, with the choice of their supercell (90 atoms): 42 s on 4 vCPUs (Intel Xeon).", "HSE06 single point with band energies, 4 runs (2 atoms, bands at 5 k-points): from 6 s (6×6×6 k-mesh) to 12 s (45 k-points) on 16 vCPUs, summing to 37 s.", "icet and the learned potential PET-MAD, search for a special quasirandom structure, and its relaxation to start DFT from (90 atoms): 37 s on 4 vCPUs (Intel Xeon).", "HSE06 single point with unfolded bands (90 atoms, 1 k-point, bands at 2 k-points): 20 min on 16 vCPUs (AMD EPYC).", "Together these used 26 vCPU-hours.", "Of these, the runs added for a random alloy's supercell used 26 vCPU-hours.", "Its runs, timed or not, include those on its pure end members."]}}